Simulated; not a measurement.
{"reaction": "Mo(OEt)6 → Mo(OH)(OEt)5 + C2H4", "what": "Loss of an alkene from OEt in hexaethoxomolybdenum, in the gas", "ligands": {"OEt": "ethoxo", "OH": "hydroxo"}, "about": "Each species is calculated as one uncharged molecule in vacuum, in its lowest form found, whatever its form in a real solid, liquid or vapour. Molecules are chosen to fill series, and some have never been made.", "series": ["Loss of an alkene from X in MoX6, in the gas"], "method": {"program": "The DFT code, in Gaussian basis sets, with all electrons and scalar relativity (X2C).", "structures": "Shapes, conformers and spins were searched with the learned potential OrbMol-v2. The lowest few of each spin were then relaxed in PBE0-D3(BJ), which also gave the harmonic vibrations. That used x2c-TZVPPall on C and H, and the energies' basis on other atoms.", "energies": "Single points on those structures, each with a search for lower electronic states, in x2c-TZVPPall (quadruple zeta from K on) with added diffuse functions, and with no counterpoise correction. Open shells are unrestricted, and so is a singlet where that lowers it. Each species has the spin that is lowest in ωB97M-V, which is the main method. ωB97M(2) is a double hybrid.", "thermal_terms": "An ideal gas at 1 bar, of rigid rotors with PBE0-D3(BJ)'s unscaled harmonic vibrations. The entropy of modes under about 100 cm⁻¹ is damped by Grimme's formula. Only one conformer counts, so entropies and free energies of floppy molecules are rough. All the methods share these terms, and the spin–orbit shift.", "charges_and_bond_orders": "Intrinsic charges and spin populations come from the DFT code's own form of intrinsic atomic orbitals, and bond orders are Wiberg–Mayer indices in similar orbitals.", "spin_orbit_coupling": "Its shift is that of self-consistent two-component PBE0, in a triple-zeta basis with spin–orbit core potentials on heavy atoms. A light degenerate radical has its first-order lowering instead, and a free F, Cl or Br atom has its hydride's shift plus that lowering (an atom's from the DFT code's built-in PBE atom)."}, "check_against_measurements": "This kind of step is unchecked, as the check had no such case. On 16 measured enthalpies of reductive elimination (of H2, CH4, SiH4 or a halogen, mostly from groups 13 and 14), ωB97M-V is off by a mean of 11 kJ/mol (3.7%), and passes the marks that were set beforehand.", "check_of_the_search": "Of 139 random reactions that were searched again, with 2.5 times the effort and other random starts, 0 of 263 species and 2 of 32 saddles came out over 4 kJ/mol lower. The largest fall in a barrier was 41 kJ/mol (13%). The reaction enthalpies moved by a mean of 0.1 kJ/mol (0.04%). That leaves out 1 whose repeat hadn't ended.", "products_less_reactants": {"enthalpy_at_298_K_kJ_per_mol": {"ωB97M-V": 75.1, "PBE0-D3(BJ)": 85.1, "r²SCAN-D4": 82.8, "ωB97M(2)": 79.6}, "agreement": "The 4 values agree on its sign. They span 10 kJ/mol, or 13% of ωB97M-V's.", "its_parts_kJ_per_mol": {"ωB97M-V electronic energy": 86.3, "spin–orbit shift": 0.0, "PBE0-D3(BJ) zero-point energy": -14.7, "heating to 298 K": 3.4}, "PBE0-D3(BJ)_entropy_at_298_K_J_per_mol_K": 180, "ωB97M-V_Gibbs_energy_at_1_bar_kJ_per_mol": {"298 K": 21, "500 K": -16, "700 K": -54}, "D3(BJ)_dispersion's_part_of_PBE0's_value_kJ_per_mol": 14.4}, "barrier": {"path": "One step, in the reactant's spin, in which a hydrogen moves from the alkyl group's second carbon to the ligand's donor atom, whose bond to that group breaks. No other mechanism was searched, and one may be faster.", "search": "It's the lowest found in 48 tries with the learned potential OrbMol-v2, refined in PBE0-D3(BJ). It was followed downhill to both sides in PBE0-D3(BJ) too.", "check_against_measurements": "This kind of step is unchecked, as the check had no such case. A check on 9 measured activation energies (of β-hydride elimination from alkyls of B, Al and Ga, and of the decay of SiH4, Si2H6 and GeH4) missed its marks, as only 5 gave a saddle in PBE0. With ωB97M-V added for such saddles, 9 of the same cases give one, and ωB97M-V is off by a mean of 10 kJ/mol (6.3%), and most on Si2H6, whose saddle lies under its products. Its changes between like molecules are 83% off, and too few are clear for a verdict.", "from_the_separate_reactants_to_the_saddle_without_tunnelling": {"enthalpy_at_298_K_kJ_per_mol": {"ωB97M-V": 250.8, "PBE0-D3(BJ)": 251.1, "r²SCAN-D4": 239.1, "ωB97M(2)": 246.6}, "agreement": "The 4 values agree on its sign. They span 12 kJ/mol, or 5% of ωB97M-V's.", "its_parts_kJ_per_mol": {"ωB97M-V electronic energy": 270.9, "spin–orbit shift": 0.0, "PBE0-D3(BJ) zero-point energy": -20.4, "heating to 298 K": 0.3}, "PBE0-D3(BJ)_entropy_at_298_K_J_per_mol_K": 8, "ωB97M-V_Gibbs_energy_at_1_bar_kJ_per_mol": {"298 K": 248, "500 K": 247, "700 K": 245}, "D3(BJ)_dispersion's_part_of_PBE0's_value_kJ_per_mol": -6.5}, "saddle_in_PBE0-D3(BJ)": {"imaginary_wavenumber_cm⁻¹": 1403, "breaking": [{"bond": "C–H", "length_Å": 1.269, "order": 0.47}, {"bond": "O–C", "length_Å": 2.106, "order": 0.28}], "forming": [{"bond": "O–H", "length_Å": 1.45, "order": 0.23}], "moving_hydrogen's_intrinsic_charge_e": 0.35, "centre's_intrinsic_charge_e": 1.88, "atoms_Å": "Mo 0.000 0.000 0.000; C 2.454 1.162 2.786; C 2.845 0.751 1.517; O 1.159 -0.492 1.302; H 1.970 2.123 2.896; H 1.550 0.354 2.412; H 2.929 0.726 3.656; H 3.500 -0.100 1.382; H 2.570 1.301 0.625; C -1.029 -3.112 1.802; C -1.219 -1.670 2.225; O -1.327 -0.811 1.132; H -0.117 -3.216 1.213; H -0.952 -3.755 2.682; H -1.873 -3.455 1.200; H -0.377 -1.362 2.857; H -2.137 -1.570 2.817; C 0.976 0.734 -3.605; C 1.806 0.197 -2.457; O 1.324 0.661 -1.233; H -0.061 0.410 -3.504; H 0.990 1.825 -3.615; H 1.365 0.373 -4.560; H 1.789 -0.899 -2.463; H 2.849 0.520 -2.563; C -0.347 -3.468 -2.447; C -0.905 -2.246 -1.755; O 0.103 -1.580 -1.057; H -1.138 -3.991 -2.990; H 0.086 -4.157 -1.720; H 0.431 -3.187 -3.158; H -1.702 -2.530 -1.055; H -1.355 -1.561 -2.485; C -3.465 1.641 0.008; C -2.943 0.458 -0.781; O -1.566 0.509 -0.969; H -4.545 1.550 0.148; H -3.264 2.580 -0.510; H -2.991 1.675 0.990; H -3.189 -0.471 -0.251; H -3.420 0.419 -1.768; C 0.988 3.832 -0.084; C -0.267 3.005 0.113; O 0.031 1.784 0.718; H 1.478 4.030 0.872; H 1.686 3.307 -0.736; H 0.743 4.793 -0.544; H -0.761 2.834 -0.851; H -0.976 3.545 0.752"}}, "rates": {"method": "Transition-state theory for this one path, with no tunnelling or recrossing. It's capped where the step or its reverse would outrun the collisions of hard spheres 5 Å across. It's the forward rate alone, in the high-pressure limit, so a small molecule at a reactor's pressure can be far slower, and a surface far faster. The rates aren't checked against measurements, and an error of 10 kJ/mol changes one 8-fold at 300 °C. The methods share their entropies, whose error can be tenfold too, and isn't in the spread.", "200 °C": {"log10_of_the_rate_per_s": {"ωB97M-V": -14.3, "PBE0-D3(BJ)": -14.3, "r²SCAN-D4": -13.0, "ωB97M(2)": -13.8}, "spread_across_methods_in_powers_of_ten": 1.3, "in_ωB97M-V": {"set_by": "the saddle", "ΔH_kJ_per_mol": 252, "log10_of_the_prefactor_of_exp(−ΔH/RT)_per_s": 13.5}}, "300 °C": {"log10_of_the_rate_per_s": {"ωB97M-V": -9.4, "PBE0-D3(BJ)": -9.4, "r²SCAN-D4": -8.3, "ωB97M(2)": -9.0}, "spread_across_methods_in_powers_of_ten": 1.1, "in_ωB97M-V": {"set_by": "the saddle", "ΔH_kJ_per_mol": 252, "log10_of_the_prefactor_of_exp(−ΔH/RT)_per_s": 13.6}}, "400 °C": {"log10_of_the_rate_per_s": {"ωB97M-V": -5.9, "PBE0-D3(BJ)": -5.9, "r²SCAN-D4": -5.0, "ωB97M(2)": -5.6}, "spread_across_methods_in_powers_of_ten": 0.9, "in_ωB97M-V": {"set_by": "the saddle", "ΔH_kJ_per_mol": 252, "log10_of_the_prefactor_of_exp(−ΔH/RT)_per_s": 13.7}}}, "species": [{"species": "Mo(OEt)6", "name": "hexaethoxomolybdenum", "formula": "C12H30MoO6", "spin": "singlet", "starts_relaxed": {"by the learned potential": 88, "by DFT, until clearly higher": 2}, "in_PBE0-D3(BJ)": {"bonds_to_the_centre": [{"ligand": "OEt", "count": 2, "distances_Å": {"Mo–O": 1.888}, "bond_order": 0.88, "relaxed_force_constant_N_per_m": 296, "ligand's_intrinsic_charge_e": -0.29}, {"ligand": "OEt", "count": 4, "distances_Å": {"Mo–O": 1.899}, "bond_order": 0.82, "relaxed_force_constant_N_per_m": 290, "ligand's_intrinsic_charge_e": -0.34}], "angles_degrees": {"O–Mo–O": [83, 86, 88, 90, 102, 166, 169]}, "centre's_charge_e": {"intrinsic": 1.89, "Bader": 2.9}, "dipole_moment_D": 0.16, "highest_filled_level_eV": -7.31, "orbital_gap_eV": 5.04, "zero_point_energy_kJ_per_mol": 1111.8, "entropy_at_298_K_J_per_mol_K": 729, "strongest_harmonic_infrared_bands_[cm⁻¹,km/mol]": [[628, 701], [1106, 300], [1130, 396], [1140, 328], [1148, 276]], "atoms_Å": "Mo 0.000 0.000 0.000; C 0.935 0.358 3.584; C 1.843 0.422 2.375; O 1.340 -0.308 1.294; H -0.046 0.768 3.341; H 0.809 -0.670 3.930; H 1.363 0.943 4.401; H 2.829 0.009 2.614; H 1.971 1.465 2.065; C -2.286 -2.068 2.899; C -1.202 -1.991 1.850; O -1.291 -0.781 1.153; H -3.274 -1.986 2.442; H -2.229 -3.019 3.432; H -2.176 -1.259 3.624; H -1.295 -2.814 1.129; H -0.209 -2.079 2.308; C 2.018 0.834 -3.648; C 0.846 0.317 -2.847; O 1.011 0.601 -1.491; H 2.127 1.912 -3.519; H 2.947 0.358 -3.327; H 1.873 0.626 -4.710; H -0.092 0.782 -3.179; H 0.724 -0.765 -2.986; C 1.438 -3.661 -1.613; C 1.621 -2.343 -0.897; O 0.386 -1.749 -0.630; H 2.407 -4.128 -1.800; H 0.935 -3.515 -2.571; H 0.836 -4.344 -1.012; H 2.241 -1.657 -1.490; H 2.142 -2.485 0.059; C -3.346 1.629 0.068; C -2.903 0.449 -0.771; O -1.525 0.458 -1.014; H -4.424 1.580 0.235; H -3.120 2.574 -0.429; H -2.844 1.613 1.035; H -3.164 -0.484 -0.262; H -3.402 0.463 -1.746; C -0.224 4.127 0.895; C 0.011 2.971 -0.048; O 0.088 1.774 0.671; H -1.168 4.002 1.429; H 0.579 4.196 1.631; H -0.265 5.067 0.340; H 0.948 3.104 -0.604; H -0.794 2.905 -0.790"}}, {"species": "Mo(OH)(OEt)5", "name": "pentaethoxo(hydroxo)molybdenum", "formula": "C10H26MoO6", "spin": "singlet", "starts_relaxed": {"by the learned potential": 100, "by DFT, until clearly higher": 2}, "in_PBE0-D3(BJ)": {"bonds_to_the_centre": [{"ligand": "OH", "count": 1, "distances_Å": {"Mo–O": 1.949}, "bond_order": 0.76, "relaxed_force_constant_N_per_m": 260, "ligand's_intrinsic_charge_e": -0.42}, {"ligand": "OEt", "count": 2, "distances_Å": {"Mo–O": 1.864}, "bond_order": 0.92, "relaxed_force_constant_N_per_m": 340, "ligand's_intrinsic_charge_e": -0.26}, {"ligand": "OEt", "count": 1, "distances_Å": {"Mo–O": 1.91}, "bond_order": 0.81, "relaxed_force_constant_N_per_m": 261, "ligand's_intrinsic_charge_e": -0.35}, {"ligand": "OEt", "count": 1, "distances_Å": {"Mo–O": 1.851}, "bond_order": 0.96, "relaxed_force_constant_N_per_m": 367, "ligand's_intrinsic_charge_e": -0.23}, {"ligand": "OEt", "count": 1, "distances_Å": {"Mo–O": 1.922}, "bond_order": 0.78, "relaxed_force_constant_N_per_m": 255, "ligand's_intrinsic_charge_e": -0.37}], "angles_degrees": {"O–Mo–O": [81, 83, 85, 86, 88, 94, 97, 98, 165, 169]}, "centre's_charge_e": {"intrinsic": 1.9, "Bader": 2.92}, "dipole_moment_D": 1.36, "highest_filled_level_eV": -7.45, "orbital_gap_eV": 5.25, "zero_point_energy_kJ_per_mol": 962.9, "entropy_at_298_K_J_per_mol_K": 690, "strongest_harmonic_infrared_bands_[cm⁻¹,km/mol]": [[584, 505], [607, 293], [1138, 551], [1151, 390], [1166, 233]], "atoms_Å": "Mo 0.000 0.000 0.000; O 0.459 1.848 -0.414; H 0.144 2.143 -1.269; C -3.723 -0.938 -0.022; C -3.032 0.408 -0.004; O -1.756 0.304 0.548; H -3.160 -1.641 -0.636; H -4.728 -0.838 -0.438; H -3.804 -1.346 0.987; H -3.601 1.130 0.592; H -2.938 0.798 -1.024; C 3.827 0.355 -0.332; C 2.716 0.261 -1.357; O 1.642 -0.476 -0.852; H 3.479 0.881 0.558; H 4.164 -0.639 -0.035; H 4.678 0.901 -0.747; H 3.080 -0.232 -2.266; H 2.380 1.269 -1.626; C -0.016 2.177 3.157; C 1.122 1.632 2.324; O 0.726 0.483 1.633; H 0.314 3.065 3.701; H -0.360 1.435 3.879; H -0.854 2.452 2.516; H 1.449 2.376 1.589; H 1.976 1.363 2.954; C -0.170 -3.629 -1.285; C 0.551 -3.003 -0.110; O -0.093 -1.839 0.307; H -0.185 -2.940 -2.131; H -1.200 -3.876 -1.023; H 0.339 -4.545 -1.593; H 1.581 -2.746 -0.384; H 0.581 -3.694 0.739; C -1.278 -0.123 -4.073; C -0.237 0.126 -3.005; O -0.809 -0.002 -1.743; H -0.837 -0.028 -5.067; H -2.098 0.592 -3.988; H -1.691 -1.129 -3.973; H 0.601 -0.575 -3.108; H 0.186 1.137 -3.133"}}, {"species": "C2H4", "name": "ethylene", "formula": "C2H4", "smiles": "C=C", "spin": "singlet"}], "run_times": ["search over shapes, conformers and spins, with the learned potential OrbMol-v2, 3 runs (6 to 49 atoms): 14 to 2,065 s each on 4 vCPUs (AMD EPYC).", "PBE0-D3(BJ) relaxations and vibrations, in the DFT code (49 atoms): 1,138 s on 32 vCPUs (Intel Xeon).", "single points in four functionals, with PBE0's charges and bond orders, in the DFT code, 2 runs (49 atoms): 303 to 338 s each on 32 vCPUs (AMD EPYC, Intel Xeon).", "PBE0-D3(BJ) relaxations and vibrations, in the DFT code (43 atoms): 1,593 s on 16 vCPUs (AMD EPYC).", "single points in four functionals, with PBE0's charges and bond orders, in the DFT code (43 atoms): 373 s on 16 vCPUs (AMD EPYC).", "PBE0-D3(BJ) relaxations and vibrations, in the DFT code (6 atoms): 10 s on 4 vCPUs (AMD EPYC).", "single points in four functionals, with PBE0's charges and bond orders, in the DFT code (6 atoms): 17 s on 4 vCPUs (AMD EPYC).", "PBE0 single points without and with spin–orbit coupling, in the DFT code, 3 runs (43 to 49 atoms): 48 to 70 s each on 16 vCPUs (AMD EPYC).", "PBE0 single points without and with spin–orbit coupling, in the DFT code (6 atoms): 3 s on 4 vCPUs (AMD EPYC).", "search for the saddle point, with the learned potential OrbMol-v2 (49 atoms): 3,992 s on 4 vCPUs (AMD EPYC).", "PBE0-D3(BJ) saddle search and vibrations, in the DFT code (49 atoms): 1,542 s on 32 vCPUs (AMD EPYC)."]}